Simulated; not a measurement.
{"formula": "LaRh2", "space_group": "Fd-3m", "property": "relaxed structure and ground state", "method": {"name": "RPBE", "program": "dft", "in_general": "The crystal is relaxed with density functional theory in a plane-wave PAW code, using RPBE, a GGA functional, with spin. DFT starts from a learned potential's guess (PET-MAD or PET-OMat) where that lies near the starting structure, and from the starting structure too where the guess goes far. A few collinear magnetic orders are tried wherever a moment survives, and the relaxation keeps the starting symmetry unless such an order lowers it. All this is at 0 K, for perfectly ordered crystals, without zero-point energy, spin–orbit coupling, a Hubbard U or long-range dispersion forces."}, "values": {"volume_Å3_per_atom": 19.47, "density_g_per_cm3": 9.8, "formation_energy_eV_per_atom": -0.67, "band_gap_eV": 0.0, "magnetic_order": "none"}, "structure": {"origin_choice": 2, "cell": {"a": 7.759}, "sites": [["La", "8a", 0.125, 0.125, 0.125], ["Rh", "16d", 0.5, 0.5, 0.5]], "relaxed_in": "RPBE", "starting_structure": "a measured one from the Crystallography Open Database", "before_relaxation": {"space_group": "Fd-3m", "origin_choice": 2, "cell": {"a": 7.628}, "sites": [["La", "8a", 0.125, 0.125, 0.125], ["Rh", "16d", 0.5, 0.5, 0.5]]}}, "measured": ["Measured at an unlisted temperature: a = 7.628 Å (Transactions of the Metallurgical Society of AIME 245, 1561, 1969; COD 1539384). The relaxed volume is 5.2% larger."], "notes_on_the_results": {"notes": ["Relaxed LaRh₂: space group Fd-3m, 6 atoms in the primitive cell, 19.47 Å³ per atom, 9.80 g/cm³", "Neighbours: La has 12 Rh at 3.22 Å and 4 La at 3.36 Å. Rh has 6 Rh at 2.74 Å and 6 La at 3.22 Å [icosahedron].", "Formation energy: −0.670 eV per atom, from double hcp La (space group P6_3/mmc) and fcc Rh (space group Fm-3m).", "Magnetism: no moments. No lower state came from starting with parallel spins.", "Band gap (RPBE): none, so it is a metal. The density of states at the Fermi level, averaged over about 0.1 eV, is 0.47 per eV per atom."]}, "run_times": {"this_calculation": ["The learned potential PET-MAD, first guess at the structure, which DFT may not use (6 atoms): 12 s on 4 vCPUs (AMD EPYC).", "RPBE single point, 5 runs (6 atoms): from 4 s (7×7×7 k-mesh, light settings) to 7 s (5×5×5 k-mesh, spin-polarised) on 4 vCPUs (AMD EPYC), summing to 26 s.", "RPBE relaxation (6 atoms, 7×7×7 k-mesh, 5 steps): 6 s on 4 vCPUs (AMD EPYC).", "RPBE single point with band energies (6 atoms, 7×7×7 k-mesh, bands at 72 k-points): 6 s on 4 vCPUs (AMD EPYC).", "Together these used 3.3 vCPU-minutes."]}}